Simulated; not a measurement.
{"formula": "RbInI3", "space_group": "P-1", "property": "electric field gradients and quadrupole couplings", "method": {"name": "r²SCAN+rVV10", "program": "dft", "known_error": "In our tests on 74 crystals, 83 quadrupole couplings of various elements lay typically 10% from the measured ones, and within 25% four times in five, though small ones can be far off."}, "notes": ["The gradients are for atoms at rest. Vzz is the tensor's principal value of largest size. A coupling is the size of eQVzz/h, for the isotope's tabulated quadrupole moment Q (Stone, IAEA, INDC(NDS)-0833, 2021). A site's number counts its element's sites in the structure's order.", "Spin–orbit coupling is left out, which can move the gradients at and beside In and I. In our tests it moved some heavy elements' by next to nothing, and Bi's in Bi₂Se₃ by over half.", "The remaining notes are on the crystal's structure and ground state.", "The gap of a halide in r²SCAN+rVV10 is typically 25 to 35% too narrow, by our tests.", "With spin–orbit coupling a gap in r²SCAN+rVV10 is usually too narrow, so it needn't be nearer the real one than the gap without."], "caution": "The crystal's structure or ground state is in some doubt; see the notes after the results.", "values": {"sites": {"Rb": {"Vzz_1e21_V_per_m2": 2.03, "asymmetry": 0.04, "isotope": "87Rb", "quadrupole_coupling_size_MHz": 6.55, "highest_NQR_line_MHz": 3.27}, "In": {"Vzz_1e21_V_per_m2": -12.4, "asymmetry": 0.37, "isotope": "115In", "quadrupole_coupling_size_MHz": 231, "highest_NQR_line_MHz": 38.1}, "I1": {"Vzz_1e21_V_per_m2": 47.9, "asymmetry": 0.03, "Vzz_axis": "towards a neighbouring In", "isotope": "127I", "quadrupole_coupling_size_MHz": 797, "highest_NQR_line_MHz": 239}, "I2": {"Vzz_1e21_V_per_m2": 40.7, "asymmetry": 0.1, "Vzz_axis": "towards a neighbouring In", "isotope": "127I", "quadrupole_coupling_size_MHz": 678, "highest_NQR_line_MHz": 203}, "I3": {"Vzz_1e21_V_per_m2": 43.7, "asymmetry": 0.19, "Vzz_axis": "towards a neighbouring In", "isotope": "127I", "quadrupole_coupling_size_MHz": 727, "highest_NQR_line_MHz": 216}}}, "structure": {"cell": {"a": 7.399, "b": 8.289, "c": 9.186, "alpha": 104.46, "beta": 97.33, "gamma": 118.83}, "sites": [["Rb", "2i", 0.1332, 0.2751, 0.3189], ["In", "2i", 0.328, 0.4012, 0.8653], ["I", "2i", 0.0793, 0.8045, 0.1007], ["I", "2i", 0.3275, 0.6555, 0.7129], ["I", "2i", 0.3564, 0.1377, 0.6255]], "relaxed_in": "r²SCAN+rVV10", "starting_structure": "a guess, made by putting other elements into another crystal's structure, and relaxing or resizing it with learned potentials"}, "ground_state": {"method": "r²SCAN+rVV10", "program": "dft", "energy_above_hull_meV_per_atom": 0, "magnetic_order": "none"}, "notes_on_the_results": {"notes": ["By Löwdin's projections, I1's p orbital along the axis of Vzz holds 1.54 electrons, and the two across it 1.91 each on average; I2's p orbital along the axis of Vzz holds 1.58 electrons, and the two across it 1.91 each on average; I3's p orbital along the axis of Vzz holds 1.56 electrons, and the two across it 1.91 each on average. These counts move charge from anions to cations, so they compare only between sites with like neighbours, and to about 0.03 electron. In our tests such counts followed large changes of a gradient, but not always those of about 10%.", "The remaining notes are on the crystal's structure and ground state.", "Learned potentials relaxed some other structures of this formula and put them higher, and DFT didn't calculate them, so one may still be lower."]}, "run_times": {"this_property": ["r²SCAN+rVV10 single point with electric field gradients (10 atoms, 100 k-points): 13 s on 16 vCPUs (AMD EPYC).", "r²SCAN+rVV10 single point (10 atoms, 100 k-points): 12 s on 16 vCPUs (AMD EPYC).", "Together these used 6.7 vCPU-minutes."]}}